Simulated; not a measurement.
{"formula": "V2Co3Ga3", "space_group": "Immm", "property": "magnetic moments under pressure", "method": {"name": "r²SCAN, from cells of slightly less and more volume with the shape and atoms relaxed, at 0 K", "program": "dft", "known_error": "In our tests of r²SCAN on three strongly magnetic metals, the net moment's fall with pressure was within 12% of the measured one in two of them, but three times too small in YFe₂, and in 29 crystals whose d ln m/d ln V was 1 or more, another meta-GGA found no magnetic order in half, and typically differed by a factor of two in the rest."}, "notes": ["The remaining notes are on the crystal's structure and ground state.", "r²SCAN puts the magnetic metals Cr, Fe and Co too low in energy beside many of their compounds, so one that has been made can seem unstable, most of all where that element is among its competing phases.", "r²SCAN can give a metal moments that are too large, or that the real one lacks, and can choose the wrong order."], "values": {"log_moment_slope_with_log_volume": 6.54, "hydrostatic_bulk_modulus_GPa": 160}, "structure": {"cell": {"a": 2.974, "b": 3.976, "c": 16.39}, "sites": [["V", "4i", 0, 0, 0.2556], ["Co", "2a", 0, 0, 0], ["Co", "4j", 0.5, 0, 0.3782], ["Ga", "2c", 0.5, 0.5, 0], ["Ga", "4j", 0.5, 0, 0.1241]], "relaxed_in": "r²SCAN", "starting_structure": "a calculated one from the Alexandria database"}, "ground_state": {"method": "r²SCAN", "program": "dft", "energy_above_hull_meV_per_atom": 103, "magnetic_order": "antiferromagnetic"}, "notes_on_the_results": {"notes": ["With 2% less and more volume (steps of 0.02 in ln V), and the shape and atoms relaxed, in the same magnetic order, the pressure changes by +3.40 and −3.02 GPa, which is a bulk modulus of 160 GPa. Each 1% of volume changes a by 0.40%, b by 0.32% and c by 0.28%.", "The integral of the spin density's size, which is 0.48 μB per atom, changes by −13.22% when squeezed and by +12.95% when stretched, so d ln m/d ln V is 6.54."]}, "run_times": {"this_property": ["r²SCAN relaxation in a fixed cell, 8 runs (16 atoms, 432 k-points, spin-polarised): from 22 s (3 steps) to 1.7 min (4 steps) on 16 vCPUs, summing to 7.9 min."]}}